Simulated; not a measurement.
{"material": "amorphous Hf₆₂Zr₃₈ oxynitride with 47% N", "nominal_atomic_percent": {"Hf": 23.67, "N": 29.06, "O": 32.77, "Zr": 14.51}, "how_its_cells_were_made": "The learned potential PET-MAD-S 1.6 cooled 6 melts of about 99 atoms (starting temperature 4400 to 4500 K) at 97 to 290 K/ps, with its pressure corrected to DFT's, to 45% of their starting temperature, and then to 300 K in a few ps. VASP, in r²SCAN+rVV10 without spin, then relaxed each glass's atoms and volume at 0 K. Springs kept the hot anions from pairing. So fast a quench leaves more disorder than a real glass has, and the composition may really crystallise or unmix.", "remarks": ["Some of these results are doubtful; see the notes after them."], "cells": 5, "density": {"method": "The volume that VASP's r²SCAN+rVV10 gave after the learned potential's quench.", "known_error": "It was 4% from the measured density (root mean square) in 45 oxide glasses and dense films.", "g_per_cm3": 8.34}, "thermal_conductivity": {"method": "Calculated by the harmonic theory of Allen and Feldman, in r²SCAN+rVV10 without spin, by our plane-wave PAW DFT code. That relaxed each cell's atoms again at its volume, to 0.003 eV/Å, and found its force constants by perturbation theory, at 500 eV and Γ. They were interpolated to 4×4×4 wavevectors, with the long-ranged forces of the Born charges. A mode's diffusivity sums its couplings to the others by the heat flux, and we gave that sum's delta function a Gaussian's standard deviation of 1.1 to 1.2 meV, which is four spacings of the lower half of the modes. The modes have Bose–Einstein statistics, and the structure is frozen at every temperature. Anharmonicity, the long free paths of sound waves, any electrons' heat and a film's interfaces are left out.", "known_error": "It usually reads low, and it failed its check on films. For about 55 bulk oxide glasses at room temperature, it gave a median 0.8 of the measured value, and 0.65 to 1.1 for eight in ten. About a quarter of those were measured as diffusivities, which we multiplied by our own heat capacities. For 19 oxide and nitride films the median was 0.8 too, but that range was 0.5 to 1.6, and it predicted the changes between one laboratory's films no better than assuming none. In–Zn and In–Ga–Zn oxides read 0.45 to 0.75, and no oxide of Hf or Zr could be checked. Other temperatures are nearly unchecked, and the cold values can be much lower still, as Si₃N₄'s was at 100 K.", "numerical_tests": "In tests on three to fourteen oxide cells each, other k-points, a higher cutoff or HSE06 moved the value at 300 K by under 2%. Twice the atoms moved Al₂O₃'s by 2%, and SiO₂'s by −1 ± 8%. VASP's force constants, with our own sum, agreed within 3% in two cells.", "at_300_k_w_per_m_k": 0.84, "its_standard_error_over_the_cells": 0.01, "by_cell_at_300_k_w_per_m_k": {"1": 0.867, "2": 0.833, "3": 0.798, "4": 0.872, "5": 0.828}, "thermal_diffusivity_at_300_k_mm2_per_s": 0.345, "by_temperature_w_per_m_k": {"100 K": 0.412, "150 K": 0.568, "200 K": 0.688, "250 K": 0.776, "300 K": 0.84, "400 K": 0.919, "500 K": 0.963, "600 K": 0.99}}, "minimum_thermal_conductivity": {"method": "Cahill and Pohl's formula, for comparison, with the speeds of sound from Voigt's averages of VASP's r²SCAN+rVV10 elastic constants. For those a learned potential proposed how the ions follow a strain.", "known_error": "For about 75 oxides and nitrides, the value at 300 K was a median 1.0 times the measured one, and 0.7 to 1.6 for eight in ten. Such cells' Young's moduli average about a fifth under the measured ones, so the speeds are probably a tenth low.", "longitudinal_and_transverse_speeds_km_per_s": [5.2, 2.7], "at_300_k_w_per_m_k": 0.95, "at_high_temperature_w_per_m_k": 1.1}, "thermodynamics": {"method": "Our harmonic sums over the same r²SCAN+rVV10 modes of our DFT code, at constant volume.", "known_error": "They weren't checked against measurements. They leave out anharmonicity, expansion, the glass transition and the configurational entropy.", "heat_capacity_j_per_g_k": {"100 K": 0.122, "150 K": 0.182, "200 K": 0.229, "250 K": 0.265, "300 K": 0.291, "400 K": 0.325, "500 K": 0.344, "600 K": 0.355}, "vibrational_entropy_at_300_k_j_per_k_and_mole_of_atoms": 20.1, "zero_point_energy_mev_per_atom": 67.9}, "vibrations": {"method": "Our sums over the same harmonic r²SCAN+rVV10 modes and Allen–Feldman diffusivities of our DFT code, with the cells pooled. A participation ratio is 1 where all atoms share a mode's energy equally.", "known_error": "They weren't checked against measurements. In four cells of various glasses, VASP's wavenumbers agreed within about 5 cm⁻¹ (root mean square). So small a cell describes the lowest band poorly, and overstates a localised mode's participation ratio.", "columns": ["per cent of the modes", "their mean diffusivity in mm²/s", "per cent of the conductivity at 300 K", "their mean participation ratio at Γ", "per cent of the infrared intensity at Γ, by the Born charges of every cell"], "by_wavenumber_per_cm": {"0 to 50": [1.5, 0.985, 5.8, 0.15, 0.1], "50 to 100": [7.9, 0.481, 14.3, 0.23, 0.7], "100 to 150": [10.9, 0.381, 15.4, 0.26, 1.5], "150 to 200": [9.1, 0.37, 12.2, 0.31, 3.0], "200 to 250": [8.1, 0.301, 8.5, 0.32, 5.7], "250 to 300": [6.6, 0.239, 5.3, 0.31, 9.0], "300 to 350": [6.2, 0.266, 5.2, 0.31, 15.6], "350 to 400": [6.7, 0.324, 6.3, 0.31, 15.8], "400 to 450": [7.0, 0.337, 6.5, 0.32, 14.0], "450 to 500": [7.1, 0.318, 5.7, 0.31, 10.6], "500 to 550": [6.8, 0.302, 4.8, 0.29, 8.7], "550 to 600": [5.9, 0.287, 3.6, 0.29, 6.1], "600 to 650": [3.7, 0.291, 2.1, 0.25, 3.2], "650 to 700": [3.9, 0.294, 1.9, 0.26, 1.9], "700 to 750": [3.8, 0.264, 1.5, 0.22, 1.8], "750 to 800": [3.0, 0.188, 0.8, 0.15, 1.3], "800 to 850": [1.4, 0.082, 0.1, 0.08, 0.7], "850 to 900": [0.4, 0.018, 0.0, 0.02, 0.4]}}, "dielectric_response": {"method": "Perturbation theory in r²SCAN+rVV10 by our DFT code, on a shifted 2×2×2 mesh, with the ions' part from the harmonic modes at Γ. One soft mode can dominate that part in a cell, so these are medians over every cell.", "known_error": "These weren't themselves checked against measurements. In 356 oxide cells both constants were a median 2% above those of a method in VASP, whose static constant erred by about 25% against measured oxides. That one was 1.6 to 1.8 times too high for five of nine films with much La or Zr, and only 0.4 to 0.6 of the four highest measured constants, those of Nb₂O₅, SrTa₂O₆, LaLuO₃ and a bismuth borate.", "electronic_dielectric_constant": 6.23, "static_dielectric_constant": 27.2, "mean_born_charges_e": {"Hf": 4.87, "N": -3.4, "O": -2.77, "Zr": 5.06}}, "notes_on_the_results": {"remarks": ["2 of the 6 melts showed Bragg peaks at first, and ended amorphous only when cooled again, faster.", "1 of the 6 melts ended with crystallites or stacked layers, and is left out."]}, "run_times": ["r²SCAN+rVV10 relaxation, perturbation theory with a field and Allen–Feldman sums in our DFT code, 5 runs (97 to 102 atoms): 759 to 854 s each on 16 vCPUs (AMD EPYC)."]}